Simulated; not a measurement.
{"formula": "CoTaS4", "space_group": "Pmn2_1", "property": "one free layer's structure and bands, and the energy to peel it off the crystal", "method": {"name": "r²SCAN+rVV10, with HSE06 for the gap that is marked so", "program": "dft", "known_error": "In our tests its exfoliation energies lay within the wide scatter of measurements for three crystals and 35% under the one measurement for a fourth, the gaps of 11 monolayers were on average a fifth narrower than tunnelling spectra give on a substrate (which itself narrows them), and the ionisation energies of three dichalcogenides were within 0.15 eV of the usual values on a substrate, so that with the narrow gaps their affinities came out 0.4 to 0.6 eV too large, while wide-gap BN's ionisation energy was 1.5 eV too small. Those tests were all without HSE06."}, "notes": ["X lies along the layer's a, and Y along its b.", "The layer's other figures leave out spin–orbit coupling.", "The shortest contact between the crystal's layers is S–S.", "The layer was relaxed with about 14 Å of vacuum between its images, keeping its symmetry, and wasn't tested for distortions or unstable vibrations. Its cell is converged to about 0.3% by its stress, with any steps made between relaxations in fixed cells.", "The space group and the ground state are the bulk crystal's, as are the sizes of the errors in the later notes, though their warnings about the method hold for the layer too."], "caution": "Some of these results are doubtful; see the notes after them.", "values": {"exfoliation_energy_meV_per_Å2": 21.3, "exfoliation_energy_meV_per_atom": 67, "layer_band_gap_eV": 0.34, "layer_gap_is_direct": null, "layer_least_direct_gap_eV": 0.4, "layer_least_direct_gap_at": "Γ", "layer_band_gap_hse06_eV": 0.62, "layer_band_gap_with_spin_orbit_eV": 0.35, "layer_ionisation_energy_eV": 5.97, "layer_electron_affinity_eV": 5.63, "layer_magnetic_order": "none", "layer_thickness_between_outermost_nuclei_Å": 3.1, "layer_strain_when_freed_percent": 0.0, "layer_spacing_in_the_crystal_Å": 5.83, "shortest_contact_between_layers_Å": 3.49}, "structure": {"free_layer": {"layer_group_in_its_standard_setting": "p2_1/m11", "cell": {"a": 3.354, "b": 11.272, "gamma": 90.0}, "columns": ["element", "x", "y", "height_Å"], "atoms": [["Co", 0.75, 0.3709, -0.058], ["Co", 0.25, 0.6291, 0.058], ["Ta", 0.25, 0.1551, -0.116], ["Ta", 0.75, 0.8449, 0.116], ["S", 0.25, 0.3139, -1.551], ["S", 0.25, 0.7809, -1.468], ["S", 0.75, 0.0428, -1.375], ["S", 0.75, 0.5447, -1.106], ["S", 0.25, 0.4553, 1.106], ["S", 0.25, 0.9572, 1.375], ["S", 0.75, 0.2191, 1.468], ["S", 0.75, 0.6861, 1.551]], "relaxed_in": "r²SCAN+rVV10"}, "bulk_crystal": {"cell": {"a": 3.354, "b": 11.272, "c": 11.67}, "sites": [["Co", "2a", 0, 0.03, 0], ["Co", "2a", 0, 0.2285, 0.494], ["Ta", "2a", 0, 0.5557, 0.9906], ["Ta", "2a", 0, 0.7549, 0.503], ["S", "2a", 0, 0.0558, 0.4016], ["S", "2a", 0, 0.181, 0.8676], ["S", "2a", 0, 0.3563, 0.1136], ["S", "2a", 0, 0.3797, 0.6258], ["S", "2a", 0, 0.555, 0.3807], ["S", "2a", 0, 0.7139, 0.8671], ["S", "2a", 0, 0.8574, 0.0923], ["S", "2a", 0, 0.9127, 0.6273]], "relaxed_in": "r²SCAN+rVV10", "starting_structure": "a guess, made by putting other elements into another crystal's structure, and relaxing or resizing it with learned potentials"}}, "ground_state": {"method": "r²SCAN+rVV10", "program": "dft", "energy_above_hull_meV_per_atom": 0, "magnetic_order": "none"}, "notes_on_the_results": {"notes": ["The layer's gap comes out indirect, with its valence top at a point 0.1 of the way from Γ to X and its conduction bottom at Y, but by under 0.1 eV, too little for the method to settle.", "In HSE06, by the DFT code, at the same positions and without spin–orbit coupling, the layer's gap is 0.62 eV, direct or nearly so. If this gap lies between the filled and the empty d levels of Co, HSE06 may overstate it, since in pyrite it sets such levels over 1 eV farther apart than GW does (Zhang and Jiang, 2021, Front. Chem. 9, 747972). The crystal's gap in HSE06 is 0.41 eV.", "In the DFT code's r²SCAN+rVV10, the layer's gap is 0.35 eV with spin–orbit coupling and 0.34 eV without.", "The remaining notes are on the crystal's structure and ground state.", "In r²SCAN+rVV10, a gap as narrow as this crystal's is often half the real one, or less."]}, "run_times": {"this_property": ["r²SCAN+rVV10 single point, 7 runs (24 atoms, 108 k-points): 18 to 43 s each on 16 vCPUs (AMD EPYC), summing to 3.4 min.", "r²SCAN+rVV10 single point, 3 runs (12 atoms, cell with vacuum): from 15 s (24 k-points) to 20 s (27 k-points) on 4 vCPUs (AMD EPYC), summing to 52 s.", "r²SCAN+rVV10 relaxation in a fixed cell, 3 runs (12 atoms, 27 k-points, cell with vacuum, 6 steps): 12 s each on 16 vCPUs (AMD EPYC), summing to 36 s.", "r²SCAN+rVV10 single point with band energies, 8 runs (12 atoms, 27 k-points, cell with vacuum): from 7 s (bands at 9 k-points) to 19 s (bands at 82 k-points) on 16 vCPUs (AMD EPYC), summing to 1.7 min.", "HSE06 single point with band energies, 3 runs: from 22 s (12 atoms, 24 k-points, bands at 2 k-points, cell with vacuum) to 56 s (24 atoms, 32 k-points, bands at 4 k-points) on 32 vCPUs (AMD EPYC), summing to 1.9 min.", "HSE06 single point, 2 runs: 1.7 min (12 atoms, 24 k-points, cell with vacuum) and 1.8 min (24 atoms, 32 k-points) on 32 vCPUs (AMD EPYC).", "r²SCAN+rVV10+SOC single point with band energies (12 atoms, 24 k-points, bands at 15 k-points, cell with vacuum): 42 s on 16 vCPUs (AMD EPYC).", "Together these used 4.6 vCPU-hours."]}}